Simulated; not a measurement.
{"formula": "MnIr3", "space_group": "I4/mmm", "property": "plasma frequency and Fermi velocity", "method": {"name": "r²SCAN", "program": "The DFT code and BoltzTraP2 26.3.1", "known_error": "In our tests on 28 metals, its plasma frequencies missed the measured ones by 13% in the median and were mostly too high, most of all in the magnets Fe and FeSn, at 1.7 and 2.6 times the measured."}, "notes": ["BoltzTraP2 interpolated the bands from 2907 irreducible k-points. The sums over the Fermi surface are at 300 K, without spin–orbit coupling. The plasma frequency is Drude's, unscreened. All electrons are taken to have one mean free path λ, which isn't calculated. Correlations that make electrons heavier are left out.", "These are the figures of the magnetic order that is given, and can change much with that order.", "The remaining notes are on the crystal's structure and ground state.", "r²SCAN can give a metal moments that are too large, or that the real one lacks, and can choose the wrong order."], "caution": "The crystal's structure or ground state is in some doubt; see the notes after the results.", "values": {"plasma_frequency_eV": 5.25, "rms_fermi_velocity_1e5_m_per_s": 4.13, "resistivity_times_mean_free_path_1e-16_ohm_m2": 8.23, "lowest_plasma_frequency_eV": 3.64, "highest_plasma_frequency_eV": 5.89, "resistivity_times_mean_free_path_along_best_axis_1e-16_ohm_m2": 6.74, "resistivity_times_mean_free_path_along_worst_axis_1e-16_ohm_m2": 14.8}, "structure": {"cell": {"a": 3.817, "c": 7.659}, "sites": [["Mn", "2a", 0, 0, 0], ["Ir", "2b", 0, 0, 0.5], ["Ir", "4d", 0, 0.5, 0.25]], "relaxed_in": "r²SCAN", "starting_structure": "a calculated one from the Alexandria database"}, "ground_state": {"method": "r²SCAN", "program": "dft", "energy_above_hull_meV_per_atom": 16, "magnetic_order": "antiferromagnetic"}, "notes_on_the_results": {"notes": ["The plasma frequency is 5.89 eV in the ab plane and 3.64 along c, with a root mean square of 5.25. On their own k-mesh, these sums have 0.86 states per eV and atom at the Fermi level.", "The resistivity times λ is 6.74 × 10⁻¹⁶ Ω m² in the ab plane and 14.8 along c, with a harmonic mean of 8.23.", "The remaining notes are on the crystal's structure and ground state.", "Learned potentials relaxed some other structures of this formula and put them higher, and DFT didn't calculate them, so one may still be lower."]}, "run_times": {"this_property": ["r²SCAN single point with band energies, 14 runs (8 atoms, 810 k-points, spin-polarised): from 12 s (bands at 75 k-points) to 61 s (bands at 320 k-points) on 16 vCPUs (AMD EPYC), summing to 5.8 min.", "BoltzTraP2, band interpolation and Boltzmann transport, 5 runs (8 atoms, 18 bands): from 8 s (75 irreducible k-points) to 92 s (2,907 irreducible k-points) on 4 vCPUs (AMD EPYC), summing to 2.3 min.", "Together these used 1.7 vCPU-hours."]}}